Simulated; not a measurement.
{"what": "the Ti 2p XPS line, atom by atom", "series": ["the Ti 2p line in this stack, by the atom's bonds and depth, with typical atoms of the commonest and the most unlike bondings", "the Ti 2p line of Ti in each bonding at an interface, from that of the TiN electrode there, by the stack"], "stack": "monoclinic HfO₂(010) between TiN(001) electrodes with 3.7 more O per nm²", "model": "The clean cell has 296 atoms and an area of 107 Å², with sides of 10.6 and 10.7 Å. It repeats the electrode and the oxide with no vacuum, so it's a shorted capacitor with two interfaces, whose outer planes of metal are 21.8 Å apart. The electrode is 5 atomic planes of rock-salt TiN(001). It's strained by +2.5% and −3.0% in the plane, to fit the oxide, which has r²SCAN's lattice. The oxide has 4 O atoms beyond its formula for each interface. From interface 1 to 2, its planes of 8 cations have 12, 16, 16, 16, 16, 16, 16 and 12 O atoms before, between and after them. The learned potential PET-MAD annealed its faces from 2200 K, with springs that kept the electrode whole and the layers from mixing. r²SCAN took the lowest of 3 such stacks, tried 14 local disturbances on it (none of the last round lowered it by over 0.06 eV), and relaxed its atoms and period. It is one model, and a real interface has many structures. ", "method": "XPS binding energies by ΔSCF in VASP 6.6.1, with plane waves to 420 eV and PAW potentials, in the meta-GGA r²SCAN, the meta-GGA LAK and the GGA PBEsol, each self-consistent. A binding energy is the total energy with one core electron taken from one atom, less the ground state's, with the atoms held. The valence electrons relax about the hole. The hole is spherical and has no spin, and the other core electrons are frozen, so there are no multiplets, spin–orbit splittings, satellites or widths. The structures were relaxed beforehand in our DFT code's r²SCAN. The runs have the one k-point (¼, ¼, 0), 0.2 eV of Gaussian smearing and no spin. The electron goes to the Fermi level, so the cell stays neutral. The hole's periodic images are removed by this study's own model of a Gaussian charge between grounded plates, with the oxide's calculated optical permittivity. The metal's electrons screen the hole, partly on its own atom, whose gain is counted in the bands within about 1 eV of the Fermi level. Holes are made only in the metal and within about 5.5 Å of it, since in so small a cell a further one and its images can pull the oxide's conduction band down to the Fermi level. The PAW files are Hf_sv_GW, N, O and Ti_sv. Where mixing didn't settle, a run went on by direct minimisation, and any error from FEXCP is that first try's.", "known_errors": "Against measurements, this study's HSE06 values (r²SCAN's at metals) were off on average by 0.32 eV (28.4%) in 55 shifts of atoms at interfaces or defects (with the right sign in 50 of the 51 of 0.3 eV or more), 0.33 eV (12.1%) in 16 shifts between layers (with the right sign in 16 of the 16 of 0.3 eV or more) and 0.42 eV (42% of a typical shift of 1 eV) in 38 lines counted from another element's or from a metal's Fermi level. Our marks are 25% with nine right signs in ten for each of the first two groups, and 0.5 eV for the third. By those, the first misses. Without GeO₂'s values, whose miss led us to change Ge's PAW file, the first group was 0.29 eV (26.6%) off, and the first misses. 49 more measured values have no calculated one. A measured peak's assignment to a bonding is itself often inferred, and some were measured on another shell, as Ga's and Ge's 3d. As a test of the frozen core, HSE06's shifts between gas molecules were set against all-electron ΔSCF in PySCF: Ti 2p was, in one shift, 0.29 eV (7%) too large. The oxide's binding energies include this model's interface dipole, and are probably too high: against 18 measurements, such stacks' barriers for electrons in our DFT code's HSE06 were 0.8 eV off on average (25%) with oxidised interfaces and 1.3 eV (42%) with stoichiometric ones, mostly too low. In r²SCAN, in two stacks on Ru, a 4 × 4 mesh of k-points lowered the metal's line by 0.12 to 0.13 eV, which can be most of a metal atom's shift, and six of the oxide's by up to 0.06 eV (6% of a shift of 1 eV). In four stacks, twice the area moved eight of the oxide's lines by −0.07 to +0.12 eV. It raised most those whose hole draws part of an electron into the oxide, as happens where the barrier is low. ", "conventions": "A shift is positive where the binding energy is higher, and counts from a layer's mean line in the clean stack: Ti 2p from that of the electrode. A mean line is that of the layer's regular inner atoms, with their mean initial state and the mean screening of up to three of them. In the oxide they are those 3 to 5.5 Å from the metal, which screens them more than it would a thick film, and so unevenly that this zero is uncertain by a few tenths of an eV. A shift's initial-state part is that of the core's Kohn–Sham level in the ground state, and its final-state part is the rest, which comes from how the hole is screened. Each binding energy is calculated as a difference from the same line in a gas, and put on an absolute scale by the measured Ti 2p₃/₂ at 465.4 eV in TiCl₄ (as given in Kahk, Faraday Discuss., 236, 364, 2022). A shift uses no measured value. Bader charges are our DFT code's, in r²SCAN, without the hole. Atoms keep their numbers in the clean stack. A depth counts from the plane that divides two layers, which an interface's own atoms can lie on either side of.", "mean_lines": [{"line": "Ti 2p", "layer": "electrode", "inner_atoms": 12, "of_which_a_hole_counts_in_the_mean": 1, "shift_eV": "the zero", "Ti 2p₃/₂ binding energy from the Fermi level, eV": {"r²SCAN": 454.97, "LAK": 454.84, "PBEsol": 455.43}, "standard_deviation_of_their_initial_state_shifts_in_PBEsol_eV": 0.02}], "atoms_with_a_hole": [{"atom": "Ti57", "place": "4.2 Å into the electrode from the electrode's outer plane at interface 1", "bonds_angstrom": {"N53": 2.097, "N58": 2.1, "N50": 2.123, "N54": 2.13, "N75": 2.142, "N27": 2.155}, "bader_charge": 1.79, "Ti 2p shift, eV": {"r²SCAN": 0.01, "LAK": 0.0, "PBEsol": 0.0}, "parts_of_PBEsol's_shift_eV": {"initial_state": 0.0, "final_state": 0.0}, "Ti 2p₃/₂ binding energy from the Fermi level, eV": {"r²SCAN": 454.97, "LAK": 454.84, "PBEsol": 455.43}}, {"atom": "Ti115", "place": "in the electrode's outer plane at interface 1", "bonds_angstrom": {"O126": 2.001, "N98": 2.027, "N117": 2.089, "N97": 2.122, "N83": 2.149, "N116": 2.219}, "bader_charge": 2.02, "Ti 2p shift, eV": {"r²SCAN": 0.75, "LAK": 0.8, "PBEsol": 0.62}, "parts_of_PBEsol's_shift_eV": {"initial_state": 0.66, "final_state": -0.04}, "Ti 2p₃/₂ binding energy from the Fermi level, eV": {"r²SCAN": 455.72, "LAK": 455.64, "PBEsol": 456.05}}], "agreement_of_the_functionals_on_those_shifts": {"margin": 0.1, "all methods": {"on_each_atom's_sign": {"agree": 1, "disagree": 0, "too_close_to_tell": 1}, "on_each_pair's_order": {"agree": 1, "disagree": 0}}, "LAK against r²SCAN": {"on_each_atom's_sign": {"agree": 1, "disagree": 0, "too_close_to_tell": 1}, "on_each_pair's_order": {"agree": 1, "disagree": 0}, "mean_difference": 0.02, "mean_absolute_difference_as_percent_of_the_mean_size": 7.9, "mean_absolute_difference_in_changes_between_atoms_as_percent_of_their_mean_size": 8.1}, "PBEsol against r²SCAN": {"on_each_atom's_sign": {"agree": 1, "disagree": 0, "too_close_to_tell": 1}, "on_each_pair's_order": {"agree": 1, "disagree": 0}, "mean_difference": -0.07, "mean_absolute_difference_as_percent_of_the_mean_size": 18.4, "mean_absolute_difference_in_changes_between_atoms_as_percent_of_their_mean_size": 16.2}}, "PBEsol's initial-state shifts of all the Ti atoms, with no hole": [{"layer": "electrode", "bonded_to": "six N", "atoms": 36, "mean_eV": 0.06, "range_eV": [-0.03, 0.15]}, {"layer": "electrode", "bonded_to": "five N and one O", "atoms": 24, "mean_eV": 0.67, "range_eV": [0.53, 0.87]}], "median minutes for one hole on 32 CPUs, with each functional starting from the last one's orbitals": {"PBEsol": 11.3, "r²SCAN": 12.7, "LAK": 11.9}, "run_times": ["single points of the ground state in VASP, in PBEsol, then r²SCAN, then LAK (296 atoms): 3,055 s on 32 vCPUs (AMD EPYC).", "single points with a core hole in VASP, in PBEsol, then r²SCAN, then LAK, 2 runs (296 atoms): 1,649 to 2,663 s each on 32 vCPUs (AMD EPYC, Intel Xeon)."]}